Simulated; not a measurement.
{"formula": "Li3Sr2USe6", "space_group": "C2/m", "property": "magnetic ground state among collinear orders", "method": {"name": "r²SCAN+rVV10", "program": "dft", "known_error": "On compounds of Ce, Yb and the actinides in our tests, it told rightly whether a magnet has a net moment or is an antiferromagnet in 29 of 41, and gave moments to 30 of 43 that have no magnetic order. Its competing phases and elements may have used any of our builds. Put on one zero, their energies agreed within 0.13 meV per atom in nine of ten, but about one magnetic run in fifty ended in another state."}, "notes": ["The moments are spins alone, and a site's is that within a sphere whose radius is about 0.4 of its atom's shortest bond.", "A label such as Se1 counts that element's sites, in the structure's order.", "The values with spin–orbit coupling rest on a further run, with no atom moved and the spins started along c. All the others leave it out. A small change in an actinide's spin doesn't show that the coupling matters little.", "A partly filled 5f shell has several states in r²SCAN, and a calculation can end in one that is up to 0.1 eV per atom above the lowest, with another gap and another ranking of the magnetic orders.", "The moments on uranium are the spins alone, without the orbital moment, which opposes the spin and is usually as large or larger. The real moments on uranium, and their order, may be quite different, or they may vanish.", "r²SCAN puts the filled 5f levels of uranium too high and the empty ones too low, so the real gap may be much wider than r²SCAN's.", "With spin–orbit coupling a gap in r²SCAN+rVV10 is usually too narrow, so it needn't be nearer the real one than the gap without."], "caution": "Some of these results are doubtful; see the notes after them.", "values": {"magnetic_order": "antiferromagnetic", "kind_of_order_is_decided_in_this_method": true, "net_moment_μB_per_formula_unit": 0.0, "site_moments_μB": {"U": [1.35, -1.35], "Se1": [0.05, -0.05], "Se2": [0.05, -0.05]}, "with_spin_orbit": {"sizes_of_spin_moments_μB": {"U": 1.23}}, "without_it_on_the_same_k_points": {"sizes_of_spin_moments_μB": {"U": 1.35}}, "list_of_orders": [{"order": "the ground state's order (spins opposed in all of the U–U pairs at 6.80 Å, none at 7.29 Å and none at 7.45 Å)", "energy_meV_per_magnetic_atom": -4.5}, {"order": "spins opposed in none of the U–U pairs at 6.80 Å, all at 7.29 Å and half at 7.45 Å", "energy_meV_per_magnetic_atom": -2.9}, {"order": "spins opposed in all of the U–U pairs at 6.80 Å, none at 7.29 Å and all at 7.45 Å", "energy_meV_per_magnetic_atom": -2.9}, {"order": "spins opposed in none of the U–U pairs at 6.80 Å, none at 7.29 Å and all at 7.45 Å", "energy_meV_per_magnetic_atom": -2.5}, {"order": "parallel spins", "energy_meV_per_magnetic_atom": 0}]}, "structure": {"cell": {"a": 7.289, "b": 12.988, "c": 6.798, "beta": 109.58}, "sites": [["Li", "2a", 0, 0, 0], ["Li", "4g", 0, 0.3663, 0], ["Sr", "4h", 0, 0.1711, 0.5], ["U", "2d", 0, 0.5, 0.5], ["Se", "4i", 0.2653, 0, 0.7452], ["Se", "8j", 0.2306, 0.3511, 0.7609]], "relaxed_in": "r²SCAN+rVV10", "starting_structure": "a calculated one from the Alexandria database"}, "ground_state": {"method": "r²SCAN+rVV10", "program": "dft", "energy_above_hull_meV_per_atom": 20}, "notes_on_the_results": {"notes": ["By their coarse meshes of k-points, the list's energies can be several meV off.", "Spins are opposed in all of the U–U pairs at 6.80 Å and in none at 7.29 Å. The spins form alternating (001) layers, 6.4 Å apart. With its spins parallel, the net moment is 1.00 μB per formula unit, which counts the spin outside the spheres too.", "This is the lowest state found from seven collinear starts. The list's distances and energies, per U, are from rougher runs with fewer k-points, on the structure relaxed from parallel spins. With the full k-points, and relaxed only where that promised a gain, this state lies 4.5 meV per U below parallel spins. Relaxing this order promised next to no gain, so its structure is the one to which the parallel start relaxed. The list leaves out further states, from −2.2 up.", "The ground state's band edges weren't searched for again with spin–orbit coupling, so its gap with that may be too wide."]}}